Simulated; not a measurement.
{"formula": "InSe", "space_group": "R3m", "property": "a dopant's or impurity's charge states, levels and formation energy", "of": {"defect": "interstitial Ar"}, "series": ["Guests between the atoms in InSe (R3m)", "Ar between the atoms in different crystals"], "results": {"r²SCAN+rVV10": {"method": {"name": "r²SCAN+rVV10 supercell at one k-point, searched from several starting structures in PBEsol, corrected for its size, and set against HSE06's band edges, with the energies of the states that are stable or nearly so from a larger supercell of 128 atoms at four k-points", "program": "VASP 6.6.1 for the supercells and the alignment of the band edges, and our DFT code for the host's permittivities, gap in HSE06 and competing phases, with our own scripts for the search, the relaxations and the size correction", "known_error": "As it's run here, against 10 measured levels of interstitials (all in Si or Ge), this method was 0.08 eV off on average, or 7% of the gap (18% at worst), where guessing mid-gap is 27% off. Any that it didn't find in the gap (2) count as at its edge. That passed our mark. The tests of the method as it's run here weren't blind: the calculation, and our rules for which values count, were refined after results on those cases had been seen, though nothing was fitted to them. Formation energies were checked only for 8 interstitial 3d metals in Si, and were 0.43 eV (16%) from measured ones on average, and mostly too low.", "formation_energies": "They are VASP's, all lowered by 0.04 eV, which is our DFT code's difference from it on single points at a charge of 0, each with its own elements. That is because VASP's PAW files here are lighter."}, "values": {"host_band_gap_in_HSE06_eV": 1.16, "stable_charges": [0], "further_charges_may_be_stable": true, "transition_levels": [], "formation_energy_with_fermi_level_at_valence_band_top_eV": {"0": 1.64}, "formation_energy_with_fermi_level_in_mid_gap_eV": null, "growth_for_these_energies": {"favours_the_defect": "most", "chemical_potentials_from_elements_at_0_K_eV": {"Ar": 0.0}, "in_equilibrium_with": ["elemental Ar"]}}, "bader_charges": {"method": "Bader's partition of r²SCAN+rVV10's density in our DFT code, on VASP's structures and spins, in units of e. They are usually much smaller than formal charges.", "by_the_cell's_charge": {"0": {"guest": -0.07, "nearest_neighbours": [{"element": "In", "count": 1, "mean_charge": 0.77, "in_the_perfect_crystal": 0.77}, {"element": "Se", "count": 6, "mean_charge": -0.78, "in_the_perfect_crystal": -0.77}]}}}, "second_code": {"method": "Our DFT code repeated the stable states in r²SCAN+rVV10 as single points on VASP's structures and spins, with its own PAW files and its own energies of the elements. It then searched each for a lower electronic state, with the spin free and the atoms held. The structures, the band edges, any change in a larger supercell and any hydrogen-like estimate are taken from the first calculation, so those aren't checked.", "search_by_charge": {"0": "It found no state more than 0.05 eV lower."}}}, "HSE06": {"method": {"name": "HSE06 supercell at one k-point, with the atoms relaxed from where r²SCAN+rVV10 left them after a search in PBEsol, and corrected for its size, with r²SCAN+rVV10's changes of energy in a larger supercell of 128 atoms at four k-points", "program": "Our DFT code, after the semilocal runs in VASP 6.6.1, with our own scripts for the search, the relaxations and the size correction", "known_error": "As it's run here, against 9 measured levels of interstitials (all in Si or Ge), this method was 0.13 eV off on average, or 12% of the gap (28% at worst), where guessing mid-gap is 26% off. Any that it didn't find in the gap (2) count as at its edge. That missed our pass mark, since it lacked over a fifth of the levels. It gave no value for 1 more. The tests of the method as it's run here weren't blind: the calculation, and our rules for which values count, were refined after results on those cases had been seen, though nothing was fitted to them."}, "values": {"host_band_gap_eV": 1.14, "stable_charges": [0], "further_charges_may_be_stable": true, "transition_levels": []}}, "DD-RSH-CAM": {"method": {"name": "DD-RSH-CAM supercell at one k-point, with the atoms relaxed from where r²SCAN+rVV10 left them after a search in PBEsol, and corrected for its size, with r²SCAN+rVV10's changes of energy in a larger supercell of 128 atoms at four k-points", "program": "Our DFT code, after the semilocal runs in VASP 6.6.1, with our own scripts for the search, the relaxations and the size correction", "known_error": "As it's run here, against 9 measured levels of interstitials (all in Si or Ge), this method was 0.23 eV off on average, or 20% of the gap (54% at worst), and mostly too high, where guessing mid-gap is 26% off. Any that it didn't find in the gap (2) count as at its edge. That missed our pass mark, since it lacked over a fifth of the levels. It gave no value for 1 more. The tests of the method as it's run here weren't blind: the calculation, and our rules for which values count, were refined after results on those cases had been seen, though nothing was fitted to them."}, "values": {"host_band_gap_eV": 1.45, "stable_charges": [0], "further_charges_may_be_stable": true, "transition_levels": []}}}, "agreement": "The functionals r²SCAN+rVV10, HSE06 and DD-RSH-CAM agree that this defect stays neutral, with no donor or acceptor level. Further charges may be stable in each. These results aren't independent: the hybrids start from r²SCAN+rVV10's structures and spins, or from each other's, and try no other charge, and r²SCAN+rVV10 takes HSE06's band edges.", "explaining_quantities": {"about": "These are for the first supercell, and the charges that came out stable, except those whose energy is only an estimate. Each functional relaxes from the last one's structure, and stops once it's predicted to gain under 8 meV more (16 in r²SCAN, after its first step), so distances may be a few hundredths of an Å off its own minimum, or still the last one's. One k-point can split bonds that should be equal, by as much as 6% for a soft centre in a narrow gap, and so a splitting of that size doesn't show a real distortion. A guest's move off its site may be false too. Orbitals are Kohn–Sham ones at the supercell's one k-point, which misses the band edges, and count from that functional's own valence-band top with no correction for the cell's charge, so they aren't transition levels. The nearest atoms needn't all be bonded.", "host_band_edges_on_r²SCAN+rVV10's_structure_with_the_mean_potentials_aligned": {"r²SCAN+rVV10": {"valence_band_top_eV": 0.0, "conduction_band_bottom_eV": 0.79}, "HSE06": {"valence_band_top_eV": -0.2, "conduction_band_bottom_eV": 0.96}}, "host_static_permittivity_in_r²SCAN_principal_values": [7.6, 10.7, 10.7], "r²SCAN+rVV10": {"moments_and_shares": "within VASP's atomic spheres", "by_charge": {"0": {"no_atom_moved_in_this_functional": true, "nearest_atoms_Å": {"Se": [2.94, 2.96, 2.98, 3.03, 3.08, 3.11], "In": [3.2, 3.63, 3.63]}, "largest_move_of_a_host_atom_Å": 0.34, "the_cell's_moment_μB": 0, "highest_filled_orbital": {"eV": -0.09, "percent_on_the_guest": 0}, "lowest_empty_orbital": {"eV": 1.61, "percent_on_the_guest": 0}}}}, "HSE06": {"moments_and_shares": "Hirshfeld's and Voronoi's, in our DFT code", "by_charge": {"0": {"is_settled": false, "nearest_atoms_Å": {"Se": [2.95, 2.96, 2.99, 3.03, 3.07, 3.12], "In": [3.19, 3.64, 3.65, 3.68]}, "largest_move_of_a_host_atom_Å": 0.32, "the_cell's_moment_μB": 0, "highest_filled_orbital": {"eV": -0.11, "percent_on_the_guest": 0}, "lowest_empty_orbital": {"eV": 2.04, "percent_on_the_guest": 0}}}}, "DD-RSH-CAM": {"moments_and_shares": "Hirshfeld's and Voronoi's, in our DFT code", "by_charge": {"0": {"is_settled": false, "nearest_atoms_Å": {"Se": [2.95, 2.95, 2.98, 3.03, 3.06, 3.11], "In": [3.19, 3.64, 3.65, 3.68]}, "largest_move_of_a_host_atom_Å": 0.33, "the_cell's_moment_μB": 0, "highest_filled_orbital": {"eV": -0.14, "percent_on_the_guest": 0}, "lowest_empty_orbital": {"eV": 2.31, "percent_on_the_guest": 0}}}}}, "structure": {"host": {"relaxed_in": "r²SCAN+rVV10", "relaxed_by": "our DFT code", "cell": {"a": 4.019, "c": 25.252}, "sites": [["In", "3a", 0, 0, 0], ["In", "3a", 0, 0, 0.1103], ["Se", "3a", 0, 0, 0.2832], ["Se", "3a", 0, 0, 0.4938]], "starting_structure": "a calculated one from the Materials Project"}, "defect_in_r²SCAN+rVV10": {"supercell_vectors_Å": [[-8.038, 2.32, -8.417], [-2.01, -8.122, -8.417], [-10.048, 1.16, 8.417]], "the_16_nearest_atoms_from_the_guest_by_charge_Å": {"0": [["Se", -2.13, 1.21, -1.63], ["Se", -0.05, -2.43, -1.68], ["Se", 2.13, 1.24, -1.68], ["Se", 2.0, -1.18, 1.95], ["Se", -0.1, 2.38, 1.95], ["Se", -2.1, -1.17, 1.99], ["In", -0.04, 0.02, 3.2], ["In", -0.03, 2.35, -2.77], ["In", 2.01, -1.17, -2.79], ["In", -2.11, -1.18, -2.79], ["Se", 3.91, -2.33, -1.36], ["Se", -3.99, -2.27, -1.28], ["Se", -0.08, 4.59, -1.36], ["Se", -0.02, -4.52, 1.7], ["Se", -3.97, 2.3, 1.7], ["Se", 4.03, 2.34, 1.56]]}}}, "notes": {"on all the methods": ["Charges from +2 to −1 were calculated, in a supercell of 48 atoms whose images lie 11.9 Å apart. There, at one mean-value k-point, away from Γ, VASP relaxed 50 defect structures with PBEsol, and then, with r²SCAN+rVV10, the best at each charge that the defect held. A relaxation stops, often at its first step in the second functional, once it is predicted to gain under 4 meV more in the first or 8 meV in the second (16 after its first step), and that gain is counted. One that runs out of steps may have up to 50 meV left. The size correction (after Kumagai and Oba) uses a static permittivity of 7.6 to 10.7 by axis. Of the structures in PBEsol, 24 began from random places, at a charge of 0. An earlier best structure at each such charge was also relaxed further in PBEsol, towards a tolerance of 0.2 meV. Where PBEsol left other forms near the best there, the lowest few were relaxed in r²SCAN+rVV10 too. That stage found no clearly lower state that is counted.", "Only its likeliest places and some random ones were calculated, so a lower one may have been missed.", "A guest that takes a host atom's site, and leaves that atom between the others, can count as this defect too, but the search often misses such forms. The values aren't compared with those of the two as separate defects, which may cost less.", "Only the nearest neighbours are listed, so longer bonds may be left out.", "Every value leaves out spin–orbit coupling, which in r²SCAN+rVV10 narrows the host's gap by 0.02 eV (3%).", "The host was relaxed with its symmetry kept. On a coarser k-mesh that both codes took, VASP's gap with the supercell's PAW files differs from our DFT code's in HSE06 by −0.017 eV (−1.5%), and in DD-RSH-CAM by −0.008 eV (−0.5%).", "DD-RSH-CAM's share of exact exchange comes from the electronic permittivity in r²SCAN, and wasn't made self-consistent. Fitted to the screening in the random-phase approximation on r²SCAN's bands, its inverse range is 1.18 Å⁻¹.", "The search can still miss a lower structure. In 91 settled defects of a random sample, twelve further random starting structures at each charge that they held lowered the least energy at some Fermi level by over 0.1 eV in 11, in r²SCAN's first supercell. The median of those falls was 0.4 eV (17% of the gap), and the largest 1.9 eV. Counting unstable charges too, 27 of 424 states fell by over 0.1 eV. This record's search had one more round than was tested there, and how often that still misses a structure wasn't measured.", "To scale any error here, 0.1 eV is 8.7% of this crystal's gap in HSE06. The tests and other runs of ours that the methods' notes cite mostly used earlier builds of the programs."], "on r²SCAN+rVV10": ["Aligned by the mean electrostatic potential, HSE06's valence-band top lies 0.20 eV below r²SCAN+rVV10's, and its conduction-band bottom 0.17 eV above r²SCAN+rVV10's, whose gap is 0.79 eV with the supercell's settings. Unless it is said below, a deep level stays put while those edges move, so its depth changes by that edge's shift.", "With r²SCAN+rVV10, VASP also relaxed the states that are stable or nearly so in a larger supercell, of 128 atoms whose images lie 16.1 Å apart, and corrected them likewise. That changed their energies by −0.15 eV at 0. In that cell they and the perfect crystal were last relaxed with four k-points in place of one, which by itself changed their energies by up to 0.01 eV. The results include those changes, while the structures are the first cell's. Any other charge takes the change of the nearest one that was repeated. Counting from the valence-band top, the first cell alone gave no level in the gap. A still larger cell might move the formation energy by up to as much again, either way.", "The defect is neutral at every Fermi level, with no level in the gap.", "At a charge of 0, it has 6 Se at 2.94 to 3.11 Å and 1 In at 3.20 Å.", "The search stops at a charge of −1, though the defect may have room for more electrons. So a level may be missing, and the formation energy too high where the Fermi level is high. Runs beyond it were made, but some didn't settle or moved atoms too far out for this cell.", "These numbers aren't settled, and are only for information. In mid-gap the formation energy came out at 1.64 eV.", "The supercell's shape and volume were held, and the strain around this Ar reaches its images, so the formation energies may be too high or too low.", "The chemical potentials rest on energies at 0 K in r²SCAN+rVV10, by our DFT code, of the elements, the host and any competing phases, each relaxed within its symmetry and searched for lower magnetic states in small cells. Those phases were picked from lists of known and predicted crystals by earlier calculations and learned potentials' estimates, so one may have been missed. Unmeasured cells that seem to be only the host with a little of the guest weren't counted."], "on HSE06": ["Our DFT code then relaxed the perfect cell and one of the defect's structures in HSE06, on the same lattice but without dispersion forces. The perfect cell's atoms moved by up to 0.02 Å, which gained 0.04 eV, and the defect's structures were given the same moves beforehand. The valence-band top and the gap of 1.15 eV are HSE06's by our DFT code for the crystal's own cell, whose atoms were relaxed likewise, but on a k-mesh and with its symmetry kept. That narrowed the gap by 0.01 eV.", "At each structure's end our DFT code searched for a lower electronic state, with the net spin free. The atoms were held in that search, so it can miss a state that is lower only once they have moved. For the states that count it found none more than 0.03 eV lower.", "With r²SCAN+rVV10, VASP also relaxed the states that are stable or nearly so in a larger supercell, of 128 atoms whose images lie 16.1 Å apart, and corrected them likewise. That changed their energies by −0.15 eV at 0. In that cell they and the perfect crystal were last relaxed with four k-points in place of one, which by itself changed their energies by up to 0.01 eV. HSE06 wasn't run in that cell, and its energies at those charges are given the same changes. Any other charge takes the change of the nearest one that was repeated.", "The defect is neutral at every Fermi level, with no level found in the gap. No positive state was found to be stable in the gap. No negative state was found to be stable in the gap.", "Counting from the valence-band top, the study from r²SCAN+rVV10's energies, in HSE06's gap of 1.16 eV on r²SCAN's structure, has no level in the gap.", "At a charge of 0, it has 6 Se at 2.95 to 3.12 Å and 1 In at 3.19 Å.", "The defect's own relaxation in HSE06 gained 0.01 eV at 0.", "The search stops at a charge of −1, though the defect may have room for more electrons. So a level may be missing where the Fermi level is high. Runs beyond it were made, but some didn't settle or moved atoms too far out for this cell."], "on DD-RSH-CAM": ["Our DFT code then relaxed the perfect cell and one of the defect's structures in DD-RSH-CAM, on the same lattice but without dispersion forces. The perfect cell's atoms moved by up to 0.01 Å, which gained 0.04 eV, and the defect's structures were given the same moves beforehand. The valence-band top and the gap of 1.45 eV are DD-RSH-CAM's by our DFT code for the crystal's own cell, whose atoms were relaxed likewise, but on a k-mesh and with its symmetry kept. That narrowed the gap by 0.03 eV. DD-RSH-CAM's share of exact exchange falls from 100% at short range to 14% at long range, which is the inverse of the crystal's electronic permittivity, and is half way between at 0.4 Å.", "At each structure's end our DFT code searched for a lower electronic state, with the net spin free. The atoms were held in that search, so it can miss a state that is lower only once they have moved. For the states that count it found none more than 0.03 eV lower.", "With r²SCAN+rVV10, VASP also relaxed the states that are stable or nearly so in a larger supercell, of 128 atoms whose images lie 16.1 Å apart, and corrected them likewise. That changed their energies by −0.15 eV at 0. In that cell they and the perfect crystal were last relaxed with four k-points in place of one, which by itself changed their energies by up to 0.01 eV. DD-RSH-CAM wasn't run in that cell, and its energies at those charges are given the same changes. Any other charge takes the change of the nearest one that was repeated.", "The defect is neutral at every Fermi level, with no level found in the gap. No positive state was found to be stable in the gap. No negative state was found to be stable in the gap.", "Counting from the valence-band top, the study from r²SCAN+rVV10's energies, in HSE06's gap of 1.2 eV, has no level in the gap.", "At a charge of 0, it has 6 Se at 2.95 to 3.11 Å and 1 In at 3.19 Å.", "The defect's own relaxation in DD-RSH-CAM gained 0.01 eV at 0.", "The search stops at a charge of −1, though the defect may have room for more electrons. So a level may be missing where the Fermi level is high. Runs beyond it were made, but some didn't settle or moved atoms too far out for this cell."]}, "run_times": ["HSE06 single point, with a search for lower states, in our DFT code (48 atoms): 267 s on 8 vCPUs (AMD EPYC).", "HSE06 relaxation, with a search for lower states, in our DFT code, 2 runs (48 to 49 atoms): 205 to 437 s each on 8 vCPUs (Intel Xeon).", "HSE06 band edges of the host in our DFT code, 2 runs (4 atoms): 10 to 22 s each on 16 vCPUs (Intel Xeon).", "HSE06 relaxation of the host's own cell in our DFT code (4 atoms): 19 s on 8 vCPUs (Intel Xeon).", "DD-RSH-CAM single point, with a search for lower states, in our DFT code (48 atoms): 347 s on 8 vCPUs (AMD EPYC).", "DD-RSH-CAM relaxation, with a search for lower states, in our DFT code, 2 runs (48 to 49 atoms): 335 to 581 s each on 8 vCPUs (Intel Xeon).", "DD-RSH-CAM band edges of the host in our DFT code, 2 runs (4 atoms): 13 to 27 s each on 16 vCPUs (Intel Xeon).", "DD-RSH-CAM relaxation of the host's own cell in our DFT code (4 atoms): 23 s on 8 vCPUs (Intel Xeon).", "HSE06 single point of a reference in our DFT code (1 atoms): 5 s on 8 vCPUs (AMD EPYC).", "r²SCAN+rVV10 single point, with a search for lower states, in our DFT code, 2 runs (48 to 49 atoms): 53 to 87 s each on 8 vCPUs (AMD EPYC).", "r²SCAN+rVV10 single point of a reference in our DFT code (1 atoms): 8 s on 8 vCPUs (AMD EPYC)."]}